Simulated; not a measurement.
{"formula": "Pd2InS3", "space_group": "P-3m1", "property": "electric field gradients and quadrupole couplings", "method": {"name": "r²SCAN", "program": "dft", "known_error": "In our tests on 74 crystals, 83 quadrupole couplings of various elements lay typically 10% from the measured ones, and within 25% four times in five, though small ones can be far off."}, "notes": ["The gradients are for atoms at rest. Vzz is the tensor's principal value of largest size. A coupling is the size of eQVzz/h, for the isotope's tabulated quadrupole moment Q (Stone, IAEA, INDC(NDS)-0833, 2021). A site's number counts its element's sites in the structure's order.", "Spin–orbit coupling is left out, which can move the gradients at and beside In. In our tests it moved some heavy elements' by next to nothing, and Bi's in Bi₂Se₃ by over half."], "caution": "Some of these results are doubtful; see the notes after them.", "structure": {"cell": {"a": 7.191, "c": 5.098}, "sites": [["Pd", "1a", 0, 0, 0], ["Pd", "3e", 0.5, 0, 0], ["In", "2d", "1/3", "2/3", 0.3901], ["S", "6i", 0.1739, 0.8261, 0.7617]], "relaxed_in": "r²SCAN", "starting_structure": "a calculated one from the Open Quantum Materials Database"}, "values": {"sites": {"Pd1": {"Vzz_1e21_V_per_m2": null}, "Pd2": {"Vzz_1e21_V_per_m2": null}, "In": {"Vzz_1e21_V_per_m2": -9.3, "asymmetry": 0.0, "Vzz_axis": "along c", "isotope": "115In", "quadrupole_coupling_size_MHz": 174, "highest_NQR_line_MHz": 28.9}, "S": {"Vzz_1e21_V_per_m2": -2.69, "asymmetry": 0.91, "isotope": "33S", "quadrupole_coupling_size_MHz": 4.51, "highest_NQR_line_MHz": 2.55}}}, "ground_state": {"method": "r²SCAN", "program": "dft", "energy_above_hull_meV_per_atom": 125, "magnetic_order": "none"}, "notes_on_the_results": {"notes": ["In 10²¹ V/m², Vzz comes out as +0.16 (asymmetry 0.00) at Pd1 and +2.76 (asymmetry 0.57) at Pd2. That isn't given as a value, since it's what is left of large parts that cancel, on which our codes have disagreed.", "By Löwdin's projections, In's p orbital along the axis of Vzz holds 0.57 electrons, and the two across it 0.43 each on average. These counts move charge from anions to cations, so they compare only between sites with like neighbours, and to about 0.03 electron. In our tests an imbalance of under 0.2 electron followed the gradient poorly.", "At S, a coarser mesh of k-points may change the gradient by up to a quarter, or by 0.04 × 10²¹ V/m² where it is small.", "Where the asymmetry is near 1, Vzz's sign and axis say little."]}, "run_times": {"this_property": ["r²SCAN single point with electric field gradients (12 atoms, 975 k-points): 12 s on 16 vCPUs (AMD EPYC).", "r²SCAN single point with electric field gradients (12 atoms, 480 k-points): 21 s on 4 vCPUs (AMD EPYC).", "r²SCAN single point (12 atoms, 480 k-points): 28 s on 4 vCPUs (AMD EPYC).", "Together these used 6.5 vCPU-minutes."]}}